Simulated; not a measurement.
{"series": "Guests put into the same voids of amorphous WSi₂, in which only the guest changes", "guest": "W", "host": "amorphous WSi₂", "what": "One extra W atom, put in turn into each cell's roomiest void and the roomiest that lies 4.5 Å or more from that, and the lowest way that was found out of the place in which it comes to rest. That can be the site of a host atom, which it has pushed away. These are single hops, often uphill or with neighbours moving too, and not a path across the film.", "method": "Plane-wave PAW DFT in our DFT code, in neutral cells at the host's own lattice, with a Gaussian smearing of 0.1 eV and no vibrational terms. r²SCAN relaxed the atoms to about 0.025 eV/Å, and ran climbing-image elastic bands to 0.06, at the one k-point (¼, ¼, ¼) and without the program's default test that a top has only one unstable direction. Its energies are single points with a search for lower electronic states, on a shifted 2×2×2 mesh, with a smooth cutoff centred on 510 eV, and are extrapolated to no smearing. PBEsol and RPBE have the same structures, scaled to the host's volume in that functional, with no relaxation or search of their own, so a very low barrier can come out negative. They start from r²SCAN's state, or for a foreign guest from V to Ni afresh, with a moment on it.", "search": "The learned potential PET-MAD-S 1.6 let the guest fall, up to six times, to any lower state that it found within 2 Å or behind a barrier under 0.3 eV. It then pulled it in up to 16 directions until it rested in a well 2 Å or more away, and relaxed up to six of those paths. r²SCAN ran up to four of the lowest. From r²SCAN's start, another learned potential then made bands to up to 32 points around the guest, and r²SCAN ran up to three of the lowest. Where r²SCAN met a lower start, both searches proposed again from there, for up to six rounds in all. r²SCAN's lowest band from the last start that moves the guest 1.8 Å or more is given, with any that ends in a well preferred. In 1 of the voids a like guest's result pointed to a much lower path or site, so its path, or its whole structure with this guest in its place, was tried too, with more rounds from any lower start. ", "definitions": "The solution energy is the cell's with the guest, less the host's and that of an atom of the guest's element. Where the host relaxed to a lower state once the guest was taken out, that state is the reference (host_settled_by_eV). The barrier is the path's top over its start, and the top over the element is the sum of those two. Any settling of the glass along the path counts in its top and end. An element's reference is its crystal, relaxed in each functional: body-centred cubic W. A rate is (kT/h) exp(−barrier/kT), with that prefactor assumed, for a guest that is already at the start. It ignores the hop back, and so is no rate of diffusion. Neighbours lie within 0.45 Å of the sum of the two covalent radii. Charges and volumes are Bader's, and are null where the program warned of unstable basins at or beside the guest, and for Be, whose charges proved erratic. Moments are Hirshfeld's, and in a host that is otherwise no magnet a small one on the cell alone may be an artefact. atoms_near lists those within 3.6 Å of the guest, by their x, y and z from it in Å. band is at the one k-point, and gives each image's distance of the guest from its start in Å, and its energy in eV. Of the other bands, an unfinished one was usually stopped as too high, so its top is no saddle, and one to no well ends under 0.05 eV below its top. band's_warnings are the program's own codes. estimated_change_at_a_relaxed_volume_eV comes from the pressures and the bulk modulus, and isn't included in any value.", "lab_check": "This missed its check. It rests on three loose measurements of Cu's activation energy, with a mark of 25% on average. The last probably includes the energy of solution, and our mean top over the element is 58% under it. We found no value that we could use for amorphous Ta–N, Ta–Si–N, Ti–Si–N, W–N or a carbide. In 32 scored cases in metallic glasses the same barrier was on average 53% off, and too low in all. So these single hops' barriers and rates shouldn't be taken for those of long-range diffusion. No solution energy was checked.", "known_errors": "Sites differ, so in nitrides and carbides a case's mean solution energy has a standard error of about 0.24 eV (34% of its typical size), and its mean barrier one of 0.23 eV (18%). In other hosts those are 0.16 eV (26%) and 0.18 eV (16%). A missed path leaves a barrier too high, and a missed site leaves a solution energy too high and usually its barrier too low. A settling of the glass that no run exposed counts as binding, and leaves a solution energy too low. The later rounds of the search lowered the first round's top by over 0.1 eV in 161 of 791 voids. In 5% of hops the motion across the top is chiefly the host's, so the barrier of the guest's own step may differ. In 15 cases, a search twice as hard from another seed moved 90 solution energies by a mean of 0.24 eV (31% of their mean size): 22 down and 14 up by over 0.1 eV, and at worst by 2.0. It moved 88 barriers by a mean of 0.29 eV (22% of their mean size): 22 down and 24 up by over 0.1 eV, and at worst by 2.5. It moved those 15 cases' mean barriers by a mean of 0.16 eV (12% of their mean size). Going from the one k-point to the mesh moved 1309 barriers of voids and vacancies by a mean of 0.05 eV (5% of their mean size), and a 3×3×3 mesh then moved 16 voids' barriers by a mean of 0.02 eV (1% of their mean size). VASP's r²SCAN, on the same structures, differed from 23 barriers by a mean of 0.005 eV (0.5% of their mean size). The test of a top's order left 13 voids' barriers unchanged, 12 of them in metallic glasses. Three more, in trial cells of nitrides, gave no comparison, as the repeat found a lower start. No larger cell was tried.", "the_host": {"cells": "3 periodic cells with no surface, chosen from four or five for a low energy and no strong Bragg peak, though so small a cell can be partly ordered or demixed. Learned potentials quenched them from the melt (NEP89, under 1 GPa, at about 2 and 10 K/ps). The learned PET-MAD-S 1.6 annealed each briefly and kept whichever of 580 or more local disturbances, swaps of unlike atoms among them, lowered it, and r²SCAN relaxed it to about zero stress. Such a glass can still settle further, and a deposited film can be more porous, less pure or crystalline.", "atoms_in_a_cell": {"Si": 72, "W": 36}, "in_r²SCAN_without_spin": {"density_g_cm3": 9.02, "one_cell's_rough_bulk_modulus_GPa": 180, "states_at_the_Fermi_level_per_eV_and_atom": 0.32, "mean_Bader_charges_e": {"Si": -0.1, "W": 0.2}}}, "over_the_voids": {"solution_energy_eV": {"count": 6, "mean": {"r²SCAN": 0.03, "PBEsol": -0.11, "RPBE": 0.01}, "r²SCAN's_range": [-0.49, 0.5], "r²SCAN's_standard_error": 0.15, "methods'_agreement_beyond_0.05_eV": {"on_each_member's_sign": {"agree": 5, "disagree": 1}, "on_each_pair's_order": {"agree": 13, "disagree": 0, "too_close_to_tell": 2}}}, "barrier_eV": {"count": 6, "mean": {"r²SCAN": 1.39, "PBEsol": 1.32, "RPBE": 1.23}, "r²SCAN's_range": [0.55, 2.04], "r²SCAN's_standard_error": 0.22, "methods'_agreement_beyond_0.05_eV": {"on_each_member's_sign": {"agree": 6, "disagree": 0}, "on_each_pair's_order": {"agree": 15, "disagree": 0}}}, "top_over_the_element_eV": {"count": 6, "mean": {"r²SCAN": 1.43, "PBEsol": 1.21, "RPBE": 1.24}, "r²SCAN's_range": [0.73, 2.27], "r²SCAN's_standard_error": 0.24, "methods'_agreement_beyond_0.05_eV": {"on_each_member's_sign": {"agree": 6, "disagree": 0}, "on_each_pair's_order": {"agree": 13, "disagree": 1, "too_close_to_tell": 1}}}}, "voids": [{"cell": 1, "solution_energy_eV": {"r²SCAN": 0.05, "PBEsol": -0.1, "RPBE": 0.07}, "barrier_eV": {"r²SCAN": 1.14, "RPBE": 1.05}, "top_over_the_element_eV": {"r²SCAN": 1.18, "PBEsol": 1.06, "RPBE": 1.12}, "end_over_start_eV": {"r²SCAN": 0.96, "PBEsol": 1.34, "RPBE": 1.04}, "log10_of_the_hop's_rate_per_s": {"100 °C": {"r²SCAN": -2.5, "PBEsol": -2.8, "RPBE": -1.4, "spread": 1.4}, "400 °C": {"r²SCAN": 4.6, "PBEsol": 4.5, "RPBE": 5.3, "spread": 0.8}}, "in_r²SCAN": {"start's_distance_from_the_void_Å": 0.6, "at_the_start": {"neighbours": {"Si": {"count": 8, "shortest_Å": 2.44, "mean_Å": 2.62}, "W": {"count": 6, "shortest_Å": 3.01, "mean_Å": 3.27}}, "charge_e": 0.25, "volume_Å³": 15.9, "moment_μB": 0.0}, "host_atoms_displaced_over_1_Å_at_the_start": {}, "rise_in_the_cell's_pressure_on_insertion_GPa": 0.79, "estimated_change_at_a_relaxed_volume_eV": {"solution_energy": -0.02, "barrier": -0.03}, "at_the_top": {"neighbours": {"Si": {"count": 7, "shortest_Å": 2.35, "mean_Å": 2.59}, "W": {"count": 4, "shortest_Å": 2.68, "mean_Å": 2.95}}, "charge_e": 0.2, "volume_Å³": 15.8, "moment_μB": 0.0, "atoms_near": "Si 1.30 0.97 -1.70; Si -2.26 0.91 -0.03; Si 0.67 -2.38 0.24; Si 1.12 -0.79 2.21; Si -0.15 -0.82 -2.51; W -1.77 -1.83 -0.83; Si -2.06 -0.89 1.67; W 2.73 -0.59 0.10; Si 0.68 2.69 0.61; W -0.82 2.54 -1.33; W 1.95 1.46 2.30"}, "moving_most_across_the_top": "the guest", "at_the_end": {"neighbours": {"Si": {"count": 6, "shortest_Å": 2.36, "mean_Å": 2.54}, "W": {"count": 5, "shortest_Å": 2.6, "mean_Å": 2.97}}, "charge_e": 0.0, "volume_Å³": 16.6, "moment_μB": 0.0}, "jump_Å": 2.05, "neighbours_left_behind": 7, "other_atoms_that_moved_over_1_Å": [], "band": [[0.0, 0.0], [0.2, 0.43], [1.1], [1.5, 1.27], [1.8, 1.27], [2.0, 1.15], [2.0, 0.93]], "other_bands'_tops_eV": ["1.57", "1.90", "2.09 (unfinished)", "2.23 (unfinished)", "2.34 (unfinished)"], "moved_with_spin": false, "rise_in_the_cell's_pressure_from_start_to_top_GPa": 0.45}}, {"cell": 1, "doubts": ["Some of these results are doubtful; see the notes after them."], "solution_energy_eV": {"r²SCAN": 0.37, "PBEsol": 0.16, "RPBE": 0.25}, "barrier_eV": {"r²SCAN": 1.89, "PBEsol": 1.81, "RPBE": 1.67}, "top_over_the_element_eV": {"r²SCAN": 2.27, "PBEsol": 1.98, "RPBE": 1.92}, "end_over_start_eV": {"r²SCAN": 0.68, "PBEsol": 0.52, "RPBE": 0.54}, "log10_of_the_hop's_rate_per_s": {"100 °C": {"r²SCAN": -12.7, "PBEsol": -11.6, "RPBE": -9.6, "spread": 3.1}, "400 °C": {"r²SCAN": -1.0, "PBEsol": -0.4, "RPBE": 0.7, "spread": 1.7}}, "host_settled_by_eV": {"r²SCAN": 0.31}, "in_r²SCAN": {"start's_distance_from_the_void_Å": 1.8, "at_the_start": {"neighbours": {"Si": {"count": 8, "shortest_Å": 2.37, "mean_Å": 2.57}, "W": {"count": 3, "shortest_Å": 2.82, "mean_Å": 2.96}}, "charge_e": null, "moment_μB": 0.0, "atoms_near": "Si 1.93 -0.52 1.28; Si -0.66 -2.33 -0.05; Si -1.80 1.60 0.47; Si 0.13 1.73 -1.73; Si -0.15 -0.94 -2.36; Si 2.32 0.16 -1.05; Si -1.60 -0.54 2.05; W 0.31 1.26 2.51; W -2.97 -0.55 -0.13; W 1.67 -2.31 -1.04; Si 0.36 3.06 0.61"}, "host_atoms_displaced_over_1_Å_at_the_start": {"Si": 1}, "rise_in_the_cell's_pressure_on_insertion_GPa": 1.39, "estimated_change_at_a_relaxed_volume_eV": {"solution_energy": -0.1, "barrier": -0.06}, "at_the_top": {"neighbours": {"Si": {"count": 6, "shortest_Å": 2.35, "mean_Å": 2.53}, "W": {"count": 4, "shortest_Å": 2.66, "mean_Å": 3.17}}, "charge_e": null, "moment_μB": 0.0, "atoms_near": "Si -0.80 -1.98 0.98; Si 0.04 2.29 -0.99; Si 0.17 -1.03 -2.31; Si 2.48 0.50 -0.39; Si 1.75 -0.07 1.90; Si -1.49 1.87 1.13; W 1.74 -2.01 -0.07; W -2.99 -0.14 0.70; Si -1.60 -0.17 2.85; Si -2.65 -1.18 -1.71; W -0.92 -3.02 -1.27; W 0.26 1.63 3.13"}, "moving_most_across_the_top": "the guest", "at_the_end": {"neighbours": {"Si": {"count": 7, "shortest_Å": 2.32, "mean_Å": 2.57}, "W": {"count": 5, "shortest_Å": 2.8, "mean_Å": 2.97}}, "charge_e": 0.01, "volume_Å³": 15.7, "moment_μB": 0.0}, "jump_Å": 2.76, "neighbours_left_behind": 7, "other_atoms_that_moved_over_1_Å": [], "band": [[0.0, 0.0], [0.1, 0.29], [0.3, 0.98], [0.9, 1.88], [1.6, 1.42], [1.9, 1.51], [2.1, 1.47], [2.3, 1.27], [2.4, 0.87], [2.5, 0.72], [2.8, 0.63]], "other_bands'_tops_eV": ["1.88", "1.88", "1.88", "2.20 (unfinished)", "2.23 (unfinished)", "2.31 (unfinished)"], "moved_with_spin": false, "rise_in_the_cell's_pressure_from_start_to_top_GPa": 0.5}, "notes_on_the_results": {"doubts": ["The host settled by 0.3 eV around this guest, so its cell is no longer quite the one that other guests met."]}}, {"cell": 2, "solution_energy_eV": {"r²SCAN": -0.49, "PBEsol": -0.61, "RPBE": -0.41}, "barrier_eV": {"r²SCAN": 1.23, "PBEsol": 1.22, "RPBE": 1.12}, "top_over_the_element_eV": {"r²SCAN": 0.73, "PBEsol": 0.61, "RPBE": 0.71}, "end_over_start_eV": {"r²SCAN": 0.98, "PBEsol": 1.03, "RPBE": 0.88}, "log10_of_the_hop's_rate_per_s": {"100 °C": {"r²SCAN": -3.7, "PBEsol": -3.6, "RPBE": -2.2, "spread": 1.5}, "400 °C": {"r²SCAN": 4.0, "PBEsol": 4.0, "RPBE": 4.8, "spread": 0.8}}, "host_settled_by_eV": {"r²SCAN": 0.11}, "in_r²SCAN": {"start's_distance_from_the_void_Å": 0.5, "at_the_start": {"neighbours": {"Si": {"count": 7, "shortest_Å": 2.45, "mean_Å": 2.57}, "W": {"count": 5, "shortest_Å": 2.88, "mean_Å": 3.17}}, "charge_e": 0.22, "volume_Å³": 16.0, "moment_μB": 0.0}, "host_atoms_displaced_over_1_Å_at_the_start": {"Si": 2}, "rise_in_the_cell's_pressure_on_insertion_GPa": 0.56, "estimated_change_at_a_relaxed_volume_eV": {"solution_energy": 0.0, "barrier": -0.02}, "at_the_top": {"neighbours": {"Si": {"count": 7, "shortest_Å": 2.39, "mean_Å": 2.5}, "W": {"count": 4, "shortest_Å": 2.85, "mean_Å": 3.04}}, "charge_e": 0.08, "volume_Å³": 16.1, "moment_μB": 0.0}, "moving_most_across_the_top": "Si, 2.6 Å from the guest", "at_the_end": {"neighbours": {"Si": {"count": 7, "shortest_Å": 2.42, "mean_Å": 2.48}, "W": {"count": 4, "shortest_Å": 2.79, "mean_Å": 3.0}}, "charge_e": 0.01, "volume_Å³": 15.7, "moment_μB": 0.0}, "jump_Å": 2.13, "neighbours_left_behind": 6, "other_atoms_that_moved_over_1_Å": ["Si 1.3", "Si 1.0"], "band": [[0.0, 0.0], [0.1, 0.08], [0.2, 0.18], [0.5, 0.27], [0.8, 0.58], [1.0, 0.72], [1.2, 0.64], [1.6, 0.99], [1.9, 1.06], [2.0, 1.2], [2.1, 0.98]], "other_bands'_tops_eV": ["1.89 (unfinished)", "2.36 (unfinished)", "3.03 (unfinished)", "4.43 (unfinished)"], "moved_with_spin": false, "rise_in_the_cell's_pressure_from_start_to_top_GPa": 0.49}}, {"cell": 2, "solution_energy_eV": {"r²SCAN": -0.14, "PBEsol": -0.39, "RPBE": -0.17}, "barrier_eV": {"r²SCAN": 1.5, "PBEsol": 1.31, "RPBE": 1.25}, "top_over_the_element_eV": {"r²SCAN": 1.36, "PBEsol": 0.92, "RPBE": 1.08}, "end_over_start_eV": {"r²SCAN": 1.32, "PBEsol": 1.23, "RPBE": 1.1}, "log10_of_the_hop's_rate_per_s": {"100 °C": {"r²SCAN": -7.4, "PBEsol": -4.8, "RPBE": -3.9, "spread": 3.5}, "400 °C": {"r²SCAN": 1.9, "PBEsol": 3.4, "RPBE": 3.8, "spread": 1.9}}, "host_settled_by_eV": {"r²SCAN": 0.26}, "in_r²SCAN": {"start's_distance_from_the_void_Å": 0.4, "at_the_start": {"neighbours": {"Si": {"count": 7, "shortest_Å": 2.53, "mean_Å": 2.57}, "W": {"count": 5, "shortest_Å": 3.0, "mean_Å": 3.23}}, "charge_e": 0.29, "volume_Å³": 16.5, "moment_μB": 0.0, "atoms_near": "Si 0.96 -1.19 -2.01; Si 2.35 0.39 0.90; Si 1.03 2.34 0.00; Si -2.21 1.00 -0.83; Si 1.05 -1.75 1.57; Si -0.93 -2.35 -0.53; Si -0.77 0.11 2.54; W -1.46 -0.77 -2.51; W 2.50 1.04 -1.66; Si -1.67 -2.05 1.95; W -0.42 2.59 -1.99; W 0.96 1.81 2.59; W -3.20 -1.09 0.15"}, "host_atoms_displaced_over_1_Å_at_the_start": {"Si": 8, "W": 1}, "rise_in_the_cell's_pressure_on_insertion_GPa": 0.31, "estimated_change_at_a_relaxed_volume_eV": {"solution_energy": -0.01, "barrier": -0.01}, "at_the_top": {"neighbours": {"Si": {"count": 6, "shortest_Å": 2.44, "mean_Å": 2.68}, "W": {"count": 4, "shortest_Å": 2.52, "mean_Å": 2.94}}, "charge_e": 0.19, "volume_Å³": 17.8, "moment_μB": 0.0, "atoms_near": "Si -2.26 0.89 0.29; W -1.61 -1.47 -1.26; Si -0.61 0.78 -2.33; Si 0.84 -2.44 -0.77; Si 2.31 -1.18 0.92; W -0.33 2.73 -0.41; Si -0.95 -2.39 1.11; Si 0.87 2.12 1.72; W 2.68 1.09 0.08; Si 1.90 0.58 -2.56; W -2.99 -1.07 1.61"}, "moving_most_across_the_top": "the guest", "at_the_end": {"neighbours": {"Si": {"count": 6, "shortest_Å": 2.44, "mean_Å": 2.72}, "W": {"count": 3, "shortest_Å": 2.57, "mean_Å": 2.59}}, "charge_e": 0.18, "volume_Å³": 17.7, "moment_μB": 0.0}, "jump_Å": 2.1, "neighbours_left_behind": 6, "other_atoms_that_moved_over_1_Å": ["Si 1.2"], "band": [[0.0, 0.0], [0.0, 0.33], [0.1, 0.62], [0.4, 1.14], [1.1, 1.33], [1.7, 1.43], [2.1, 1.16], [2.1], [2.1, 1.27]], "band's_warnings": ["neb_end_point"], "other_bands'_tops_eV": ["1.43", "1.74", "1.86 (unfinished)", "2.06 (unfinished)", "2.13 (unfinished)", "2.24 (unfinished)"], "moved_with_spin": false, "rise_in_the_cell's_pressure_from_start_to_top_GPa": 0.26}}, {"cell": 3, "solution_energy_eV": {"r²SCAN": -0.09, "PBEsol": -0.13, "RPBE": -0.16}, "barrier_eV": {"r²SCAN": 2.04, "PBEsol": 1.92, "RPBE": 1.86}, "top_over_the_element_eV": {"r²SCAN": 1.96, "PBEsol": 1.8, "RPBE": 1.7}, "end_over_start_eV": {"r²SCAN": 1.27, "PBEsol": 1.12, "RPBE": 1.12}, "log10_of_the_hop's_rate_per_s": {"100 °C": {"r²SCAN": -14.7, "PBEsol": -13.1, "RPBE": -12.2, "spread": 2.5}, "400 °C": {"r²SCAN": -2.2, "PBEsol": -1.2, "RPBE": -0.8, "spread": 1.4}}, "in_r²SCAN": {"start's_distance_from_the_void_Å": 0.1, "at_the_start": {"neighbours": {"Si": {"count": 9, "shortest_Å": 2.39, "mean_Å": 2.65}, "W": {"count": 4, "shortest_Å": 2.8, "mean_Å": 3.03}}, "charge_e": null, "moment_μB": 0.0, "atoms_near": "Si -1.91 0.75 -1.22; Si 1.61 1.89 -0.06; Si 1.76 -1.35 -1.21; Si -1.43 0.31 2.07; Si 1.31 -1.70 1.45; Si -1.37 2.21 0.66; Si 0.47 1.27 -2.35; W 0.96 0.95 2.45; W -0.14 -2.85 -0.34; Si -2.12 -1.62 -1.26; Si -1.84 -2.00 1.33; W -0.09 -1.18 -2.93; W 3.21 -0.21 0.58"}, "host_atoms_displaced_over_1_Å_at_the_start": {"Si": 1}, "rise_in_the_cell's_pressure_on_insertion_GPa": 2.01, "estimated_change_at_a_relaxed_volume_eV": {"solution_energy": -0.11, "barrier": -0.01}, "at_the_top": {"neighbours": {"Si": {"count": 7, "shortest_Å": 2.4, "mean_Å": 2.58}, "W": {"count": 4, "shortest_Å": 2.92, "mean_Å": 3.16}}, "charge_e": null, "moment_μB": 0.0, "atoms_near": "Si 2.30 0.42 0.55; Si -1.28 -1.90 -0.76; Si 1.43 0.00 -2.05; Si -0.93 -0.75 2.25; Si -1.02 1.70 1.63; Si -0.03 2.54 -0.60; W -1.15 0.18 -2.67; Si 1.11 2.24 1.70; W -2.59 1.58 -0.15; Si 2.14 -2.43 -0.39; W 1.49 -0.28 2.91; W 0.63 -2.38 -2.36"}, "moving_most_across_the_top": "the guest", "at_the_end": {"neighbours": {"Si": {"count": 7, "shortest_Å": 2.4, "mean_Å": 2.49}, "W": {"count": 4, "shortest_Å": 2.84, "mean_Å": 3.12}}, "charge_e": 0.03, "volume_Å³": 16.1, "moment_μB": 0.0}, "jump_Å": 2.03, "neighbours_left_behind": 7, "other_atoms_that_moved_over_1_Å": ["Si 1.8", "Si 1.0"], "band": [[0.0, 0.0], [0.1, 0.31], [0.1, 0.94], [0.3, 1.17], [0.6, 1.3], [1.0, 1.35], [1.3, 1.58], [1.6, 2.03], [1.8, 1.76], [2.0, 1.63], [2.0, 1.37]], "other_bands'_tops_eV": ["2.07", "1.54 (to no well)", "2.43 (unfinished)", "2.83 (unfinished)", "3.24 (unfinished)"], "moved_with_spin": false, "rise_in_the_cell's_pressure_from_start_to_top_GPa": 0.07}}, {"cell": 3, "solution_energy_eV": {"r²SCAN": 0.5, "PBEsol": 0.39, "RPBE": 0.49}, "barrier_eV": {"r²SCAN": 0.55, "PBEsol": 0.49, "RPBE": 0.45}, "top_over_the_element_eV": {"r²SCAN": 1.05, "PBEsol": 0.88, "RPBE": 0.94}, "end_over_start_eV": {"r²SCAN": 0.18, "PBEsol": -0.05, "RPBE": 0.01}, "log10_of_the_hop's_rate_per_s": {"100 °C": {"r²SCAN": 5.4, "PBEsol": 6.3, "RPBE": 6.8, "spread": 1.4}, "400 °C": {"r²SCAN": 9.0, "PBEsol": 9.5, "RPBE": 9.8, "spread": 0.8}}, "in_r²SCAN": {"start's_distance_from_the_void_Å": 0.7, "at_the_start": {"neighbours": {"Si": {"count": 7, "shortest_Å": 2.49, "mean_Å": 2.6}, "W": {"count": 6, "shortest_Å": 2.82, "mean_Å": 3.09}}, "charge_e": 0.28, "volume_Å³": 15.7, "moment_μB": 0.0, "atoms_near": "Si 1.81 1.70 -0.23; Si -0.94 0.91 2.12; Si 0.56 -2.25 0.98; Si 0.29 0.66 -2.45; Si -2.53 -0.34 -0.28; Si 1.28 -1.83 -1.42; W -1.18 -2.10 -1.47; Si 1.55 1.28 2.11; W -1.76 -1.63 1.72; W -0.15 2.95 0.80; W -1.67 2.13 -1.68; W 2.74 0.03 -1.71; W 0.73 -0.88 3.09"}, "host_atoms_displaced_over_1_Å_at_the_start": {"Si": 2}, "rise_in_the_cell's_pressure_on_insertion_GPa": 1.52, "estimated_change_at_a_relaxed_volume_eV": {"solution_energy": -0.07, "barrier": -0.01}, "at_the_top": {"neighbours": {"Si": {"count": 7, "shortest_Å": 2.47, "mean_Å": 2.68}, "W": {"count": 6, "shortest_Å": 2.75, "mean_Å": 3.11}}, "charge_e": 0.32, "volume_Å³": 16.3, "moment_μB": 0.0, "atoms_near": "Si -0.02 -2.24 1.05; Si 1.23 2.12 -0.31; Si -0.53 0.74 -2.42; Si -1.57 0.97 1.86; Si 0.87 1.51 2.08; W 2.04 0.35 -1.80; Si 0.87 -1.72 -2.00; W -1.57 -1.73 -1.53; Si 2.92 -1.03 0.16; W 0.09 -0.69 3.04; W -2.34 -1.43 1.52; W -0.82 3.08 0.70; Si -3.45 -0.37 -0.45"}, "moving_most_across_the_top": "the guest", "at_the_end": {"neighbours": {"Si": {"count": 8, "shortest_Å": 2.43, "mean_Å": 2.72}, "W": {"count": 5, "shortest_Å": 2.88, "mean_Å": 3.13}}, "charge_e": 0.33, "volume_Å³": 16.3, "moment_μB": 0.0}, "jump_Å": 2.22, "neighbours_left_behind": 6, "other_atoms_that_moved_over_1_Å": ["Si 2.1", "Si 1.3", "Si 1.1", "Si 1.1"], "band": [[0.0, 0.0], [0.1, 0.2], [0.7, 0.6], [1.2, 0.47], [1.4, 0.28], [1.4, 0.14], [1.5, 0.5], [1.6, 0.44], [2.1, 0.31], [2.3, 0.27], [2.2, 0.17]], "band's_warnings": ["neb_end_point"], "other_bands'_tops_eV": ["1.39 (unfinished)", "2.47 (unfinished)", "2.49 (unfinished)"], "moved_with_spin": false, "rise_in_the_cell's_pressure_from_start_to_top_GPa": 0.11}}], "run_times": ["a search for paths on the learned potential PET-MAD-S 1.6 (109 atoms): 4,699 s on 16 vCPUs (AMD EPYC).", "r²SCAN relaxations and elastic bands in our DFT code, for a guest in a void, 14 runs (109 atoms): 32 to 98 s each on one H200.", "searches for saddles and their ends with a learned potential, and not DFT, 8 runs (109 atoms): 92 to 248 s each on one shared H100.", "searches for lower electronic states, and single points in r²SCAN, PBEsol and RPBE, in our DFT code, 9 runs (108 to 109 atoms): 21 to 58 s each on one H200.", "a search for paths on the learned potential PET-MAD-S 1.6, 2 runs (109 atoms): 1,089 to 1,425 s each on 4 vCPUs (AMD EPYC, Intel Xeon).", "r²SCAN relaxations and elastic bands in our DFT code, for a guest in a void, 3 runs (109 atoms): 29 to 46 s each on one H100.", "searches for lower electronic states, and single points in r²SCAN, PBEsol and RPBE, in our DFT code, 3 runs (108 to 109 atoms): 27 to 60 s each on one H100.", "r²SCAN relaxation of an element's crystal in our DFT code (1 atoms): 9 s on 8 vCPUs (AMD EPYC).", "PBEsol relaxation of an element's crystal in our DFT code (1 atoms): 7 s on 8 vCPUs (AMD EPYC).", "RPBE relaxation of an element's crystal in our DFT code (1 atoms): 8 s on 8 vCPUs (AMD EPYC)."]}